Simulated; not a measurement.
{"formula": "ZnSc2S4", "space_group": "Fd-3m", "property": "the band gap in LAK, TASK, mTASK or HLE17, semilocal stand-ins for a hybrid", "method": {"name": "a meta-GGA made for gaps, starting from the crystal as relaxed in r²SCAN", "program": "VASP 6.6.1", "settings": {"functional": "TASK"}, "run_in": "TASK", "in_general": "Each meta-GGA is self-consistent on the ground state's structure and magnetic order, without spin–orbit coupling. Against measured gaps, our mean signed errors for s–p semiconductors and for insulators over 4.5 eV were: TASK +0.1 and −0.5 eV, mTASK +0.4 and +0.5, LAK −0.2 and −2.4, HLE17 −0.3 and −1.7, and r²SCAN −0.6 and −2.5. All were low for oxides with empty d shells, and TASK averaged −0.7 in oxides and fluorides. VASP gives the levels, and our own scripts find the band edges. Any check in GPAW calls Libxc through a wrapper of our own for LAK and HLE17, and makes some of its PAW files afresh."}, "structure": {"origin_choice": 2, "cell": {"a": 10.491}, "sites": [["Zn", "8a", 0.125, 0.125, 0.125], ["Sc", "16d", 0.5, 0.5, 0.5], ["S", "32e", 0.2545, 0.2545, 0.2545]], "relaxed_in": "r²SCAN", "starting_structure": "a calculated one from the Materials Project"}, "values": {"band_gap_in_TASK_in_eV": 1.49, "excess_of_the_least_direct_gap_over_the_band_gap_in_TASK_in_eV": 0}, "notes_on_the_results": {"notes": ["Band gap in TASK, by VASP, on the structure that r²SCAN gave: 1.49 eV, direct, at Γ.", "Band gap in r²SCAN itself, by our DFT code in the ground state: 0.93 eV, direct, at Γ."]}, "run_times": {"this_calculation": ["VASP, TASK ground state and band-edge search (14 atoms, 4×4×4 k-mesh): 5.2 min on 16 vCPUs (Intel Xeon)."]}}